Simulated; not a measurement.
{"formula": "ZnPuO4", "space_group": "Pnc2", "property": "magnetic ordering temperature, exchange couplings and magnons", "method": {"name": "r²SCAN+U (U = 1 eV on Pu) fit to collinear orders' energies, with a classical Monte Carlo", "program": "The DFT code and UppASD 6.0.2", "known_error": "Our tests had too few crystals with such spins to give its error."}, "notes": ["The couplings are from the energies of collinear orders, with the relaxed crystal held. 18 runs were made, in cells of up to 24 atoms. The k-meshes have 32 to 72 points.", "The Curie–Weiss temperature is much rougher than an ordering temperature, and can have the wrong sign where couplings compete.", "With the same couplings, quantum spins S would have mean-field and Curie–Weiss temperatures (S + 1)/S times as large as these classical ones.", "With a U the couplings and magnons may still be too strong. Classical spins order too low, which can hide that in the temperature.", "The remaining notes are on the crystal's structure and ground state.", "r²SCAN+U can choose the wrong magnetic order, or give one to a crystal that really has none."], "caution": "The crystal's structure or ground state is in some doubt; see the notes after the results.", "structure": {"cell": {"a": 4.991, "b": 4.987, "c": 6.168}, "sites": [["Zn", "2a", 0, 0, 0], ["Pu", "2b", 0.5, 0, 0.3358], ["O", "4c", 0.2085, 0.2297, 0.3194], ["O", "4c", 0.3086, 0.7224, 0.5723]], "relaxed_in": "r²SCAN+U (U = 1 eV on Pu)", "starting_structure": "a calculated one from the Alexandria database"}, "values": {"curie_temperature_K": null}, "ground_state": {"method": "r²SCAN+U", "program": "dft", "energy_above_hull_meV_per_atom": 129, "magnetic_order": "ferromagnetic"}, "notes_on_the_results": {"notes": ["Because of the f moments of Pu, none of the figures below is given as a value.", "They are fitted to E = −Σ J e·e over pairs of unit vectors, so a positive J favours parallel spins. There are 7 couplings, out to 7.9 Å, which take in those of longer bonds. Of the couplings, 1 is too small to tell from none, and taken as none. The fit has no separate term for 3 bonds within that reach, the shortest at 6.38 Å, so their couplings are either missing or taken in by others. The fit misses the energies by 0.02 meV per spin, where those energies span 25 meV per spin. The spins are Pu 2.0 μB, by the orders' net moments. Spin–orbit coupling is left out, and the functional describes the f moments of Pu badly, so what follows may be far from the truth.", "The chief couplings in meV, each with the first atom's number of such neighbours: Pu–Pu +6.08 (4 at 3.97 Å), +0.52 (2 at 4.99 Å), +0.23 (2 at 6.17 Å), −0.04 (4 at 6.38 Å), −0.17 (2 at 7.06 Å), +0.10 (4 at 7.93 Å).", "All of one atom's couplings add up to: Pu +25.7 meV.", "In the model this order is stable against every small turn, so no spiral, canting or other order lies lower.", "In a classical Monte Carlo (UppASD) it orders at 57 K, against 100 K in mean field. The Curie–Weiss temperature is +100 K for these classical spins.", "Magnons, by UppASD's linear spin-wave theory without anisotropy: their band is 50 meV wide, and the stiffness D of ħω = Dq² is 41 meV Å², the geometric mean of three principal values that run from 6.8 to 130. That is an exchange stiffness A of 0.43 pJ/m.", "The remaining notes are on the crystal's structure and ground state.", "The ground state's moments on plutonium are the spins alone, without the orbital moments that spin–orbit coupling brings. The real moments on plutonium, and their order, may be quite different, or they may vanish."]}, "run_times": {"this_property": ["r²SCAN+U single point, 17 runs (spin-polarised): from 70 s (24 atoms, 32 k-points) to 2.7 min (24 atoms, 36 k-points) on 4 vCPUs (Intel Xeon), summing to 31 min.", "r²SCAN+U single point (24 atoms, 36 k-points, spin-polarised): 51 s on 16 vCPUs (Intel Xeon).", "UppASD, classical Heisenberg Monte Carlo temperature scan with the model's ground state and spin waves (2 spins and 18 couplings per cell, supercells of some thousands of spins): 20 s on 16 vCPUs (AMD EPYC).", "Together these used 2.4 vCPU-hours."]}}